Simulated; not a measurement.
{"step": "CCN* → C2* + N*", "face": "RhAl(110)", "about": "Part of a survey of atoms and small clusters of C, B, Si and P, some with N or O, which a precursor or co-reactant might leave in the thermal atomic layer deposition of RhAl on itself. The slab was cut from the crystal at rev-vdW-DF2's lattice (a = 2.990 Å), and is 6.4 Å thick, with its lowest 50% of atoms held and Al and Rh outermost. In rev-vdW-DF2 it had the lowest surface energy of 8 endings of 5 low-index faces that aren't polar, each in its smallest cell, at chemical potentials midway between those of the film's equilibria with its two neighbouring solids. In rev-vdW-DF2's tests of this slab with Cl, CO and an adatom, a finer k-mesh than the energies' moved an energy of adsorption by up to 0.04 eV (2.3%), a wider cell (where the site was the same) by 0.009 eV (0.5%), and more held layers by 0.06 eV (3.7%), where the percentages are of those energies' mean size.", "method": "Plane-wave PAW DFT in our DFT code. rev-vdW-DF2 made the structures and vibrations, from starts that learned potentials proposed, and r²SCAN+rVV10, optB88-vdW and RPBE are single points on those structures. optB88-vdW is close kin to rev-vdW-DF2, so their agreement shows little, and RPBE has no dispersion, so it binds large fragments too weakly. A star marks what is adsorbed. Each fragment is alone in its cell on a clean face, where a film that grows is crowded and rough. Energies are electronic, with no zero-point energy unless they say so. The slab is Al32Rh32, with its lowest 32 atoms held, in a cell of 1.01 nm² by 22.5 Å, with a dipole correction. Its k-mesh is 2×2 shifted for structures and 3×3 for energies, which are extrapolated from a Gaussian smearing of 0.2 eV. Each energy had a search for lower electronic states. rev-vdW-DF2's also tested for a magnet, and the other methods have spin only where it found one. Wavenumbers are with the slab held still, so by the reduced mass the stretch of a bond to one of its atoms is too low, by up to about half where that atom is much the lighter. Reactants and products are each at their lowest found, and apart, from runs that aren't among those timed here. Atoms count as bonded within 1.22 times the sum of their covalent radii plus 0.1 Å, and hollows of different stacking aren't told apart.", "search": "The learned potential PET-MAD began 18 scans and 40 guesses with the bonds half made, and refined the lowest, which it also tried at 24 other places. Another learned potential climbed from 32 copies of the lowest tops. DFT tried 3 of the lowest paths, and a lower one may exist. Moves between sites and conformers are taken to be faster than the step. One calculator jumped between all these structures, which is the likely cause of any warning on its trajectory's energy.", "known_errors": ["Against 15 barriers of small molecules on Ru, Rh, Ir and NiAl, derived from measurements (three are those of functionals that match molecular beams, one of them RPBE), the mean absolute error was 0.41 eV (46% of the mean size) in rev-vdW-DF2, 0.50 (55%) in r²SCAN+rVV10, 0.35 (39%) in optB88-vdW and 0.16 (18%) in RPBE. On average rev-vdW-DF2 put the 7 from the gas 0.56 eV (77%) too low, the 5 splittings on the surface 0.29 eV (31%) too low and the 3 recombinations 0.28 eV (22%) too high. In rev-vdW-DF2, 29 differences between them of over 0.2 eV (0.87 on average) were 58% off, and 86% had the right sign. So rev-vdW-DF2 missed our pass mark (0.2 eV and 25%, with differences under 50% off and 85% right in sign). RPBE met it. Trends between faces are barely tested. No measured case had a halogen, a precursor or a large ligand, or was on Mo or a silicide.", "No measured case had B, Si, P, a bare cluster or a C–C scission, and the error in an energy of formation grows with each atom.", "A random 162 steps were searched again on PET-MAD alone, about three times as hard and from another seed. In rev-vdW-DF2 its top was over 0.1 eV lower (about 14% of a typical barrier) in 24, and that much higher in 11. Only 10 of the lower ones were converged saddles that lead to the products, and those were at most 0.5 eV lower.", "As a test of the program alone, VASP made r²SCAN+rVV10 single points on the same structures for 1099 steps of smaller fragments without spin. Its barriers differed from our DFT code's by a mean 0.004 eV (0.6% of their mean size), and by at most 0.03."], "outcome": "The top is a saddle that was converged on DFT's forces, with a negative curvature along its mode. DFT relaxations from its two sides gave the structures before and after it. Those could stop at 0.05 eV/Å, so either may be a shelf and no true minimum.", "top_above_the_reactants_eV": {"rev-vdW-DF2": 1.95, "r²SCAN+rVV10": 2.02, "optB88-vdW": 1.99, "RPBE": 2.42, "range": "0.47 eV, 22% of their mean size (0.07 eV without RPBE)"}, "reaction_energy_eV": {"rev-vdW-DF2": -0.14, "r²SCAN+rVV10": -0.36, "optB88-vdW": -0.1, "RPBE": 0.43, "range": "0.79 eV, 307% of their mean size (0.26 eV without RPBE)", "signs": "differ, but only by RPBE's"}, "rates": {"about": "By transition-state theory, at kT/h over the highest in free energy of the top and the two sides, with no tunnelling, diffusion or count of equivalent paths. Where two fragments meet, a constant is per site, and is to be multiplied by both coverages. The adsorbate's atoms vibrate harmonically on a rigid slab, with imaginary modes and those under 50 cm⁻¹ raised to that, which understates the entropy of what is loosely bound.", "°C": [200, 300, 400], "forward": {"rev-vdW-DF2_zero_point_change_to_the_top_eV": -0.08, "rev-vdW-DF2_prefactor_over_the_top_at_300_°C_per_s": "7.7e+11", "log10_rate_constant_per_s": {"rev-vdW-DF2": [-8.1, -4.5, -2.1], "r²SCAN+rVV10": [-8.8, -5.1, -2.6], "optB88-vdW": [-8.5, -4.9, -2.4], "RPBE": [-13.1, -8.7, -5.6], "range": [5.0, 4.2, 3.5], "range_without_RPBE": [0.7, 0.6, 0.5]}}, "backward": {"rev-vdW-DF2_zero_point_change_to_the_top_eV": -0.06, "rev-vdW-DF2_prefactor_over_the_top_at_300_°C_per_s": "1.2e+13", "log10_rate_constant_per_s": {"rev-vdW-DF2": [-8.7, -4.8, -2.1], "r²SCAN+rVV10": [-11.7, -7.3, -4.2], "optB88-vdW": [-8.7, -4.8, -2.1], "RPBE": [-7.6, -3.9, -1.4], "range": [4.1, 3.4, 2.8], "range_without_RPBE": [3.0, 2.5, 2.1]}}}, "in_rev-vdW-DF2": {"apart": {"CCN*": "C to 2 Al and 2 Rh", "C2*": "C to 2 Al and 1 Rh (×2)", "N*": "N to 2 Al and 2 Rh"}, "along_the_path": {"before": {"eV_against_the_top_on_the_structures_mesh": -1.87, "parting_C2–N3_Å": 1.22, "bonded": "C to 1 Al and 2 Rh; C to 1 Al; N to 1 Al"}, "top": {"eV_against_the_top_on_the_structures_mesh": 0.0, "parting_C2–N3_Å": 1.92, "bonded": "C to 1 Al and 2 Rh (×2); N to 2 Al and 1 Rh"}, "after": {"eV_against_the_top_on_the_structures_mesh": -1.37, "parting_C2–N3_Å": 2.8, "bonded": "C to 1 Al and 2 Rh (×2); N to 2 Al and 3 Rh"}}, "at_the_top": {"bonds_to_the_slab_Å": {"C1–Al(s)": [1.95], "C1–Rh(s)": [2.24, 2.28], "C2–Al(s)": [2.17], "C2–Rh(s)": [2.19, 2.32], "N3–Al(s)": [1.87, 1.93], "N3–Rh(s)": [2.17]}, "own_bonds_Å": {"C1–C2": 1.32}, "bader_charge_e": -2.58, "bader_charges_e": {"C1": -0.79, "C2": -0.38, "N3": -1.41}, "work_function_eV": {"clean": 5.05, "with_it": 5.23}, "d_band_centre_of_the_bonded_atoms_when_clean_eV": -1.61, "largest_move_of_a_slab_atom_Å": 0.33, "wavenumbers_cm-1": "475i 244 288 302 354 362 437 535 1482", "structure_Å": "C1 0.00 0.00 1.37; C2 -1.15 0.65 1.46; N3 -1.33 2.51 1.02; Al(s) 1.26 -1.00 0.26; Rh(s) 0.18 1.56 -0.22; Rh(s) -1.51 -0.81 -0.13; Al(s) -2.65 1.52 0.15; Al(s) -0.60 4.07 0.15"}}, "run_times": ["a search for a fragment's poses with the learned potential PET-MAD (67 atoms): 381 s on 16 vCPUs (Intel Xeon).", "a search for a step's saddles with the learned potential PET-MAD (67 atoms): 348 s on 16 vCPUs (Intel Xeon).", "rev-vdW-DF2 search for a saddle and its ends in our DFT code, with the learned potential PET-MAD choosing the steps (67 atoms): 1,020 s on 16 vCPUs (Intel Xeon).", "rev-vdW-DF2 relaxation of a slab in our DFT code (64 atoms): 21 s on 16 vCPUs (AMD EPYC).", "rev-vdW-DF2 single point on a slab in our DFT code, with a search for lower electronic states, 3 runs (64 to 67 atoms): 12 to 313 s each on 16 vCPUs (AMD EPYC, Intel Xeon).", "r²SCAN+rVV10 single point on a slab in our DFT code, with a search for lower electronic states, 2 runs (64 to 67 atoms): 55 to 87 s each on 16 vCPUs (AMD EPYC).", "optB88-vdW single point on a slab in our DFT code, with a search for lower electronic states, 2 runs (64 to 67 atoms): 19 to 64 s each on 16 vCPUs (AMD EPYC).", "RPBE single point on a slab in our DFT code, with a search for lower electronic states, 2 runs (64 to 67 atoms): 16 to 55 s each on 16 vCPUs (AMD EPYC).", "searches for saddles and their ends with a learned potential, and not DFT (67 atoms): 15 s on one shared H100.", "rev-vdW-DF2 force constants of an adsorbate by finite differences in our DFT code (67 atoms): 302 s on 16 vCPUs (Intel Xeon)."]}